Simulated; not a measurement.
{"formula": "C8H7CuF3N4O4S", "space_group": "Cc", "property": "refractive index and optical absorption", "method": {"name": "r²SCAN+rVV10 by independent particles, moved to HSE06's gap, without excitons, local fields, phonons or spin–orbit coupling", "program": "dft", "known_error": "We have no test on magnets, and in our tests on 54 other crystals with direct gaps over 1.2 eV, it missed the refractive index measured below the gap by 3% on average."}, "notes": ["The onsets share the error of HSE06's gap. In our tests on nine magnetic oxides of copper, HSE06's gap was always wider than the measured one, by 1.4 eV on average.", "Coordinates of k are in the reciprocal axes of the conventional cell.", "The remaining notes are on the crystal's structure and ground state.", "r²SCAN binds monovalent Cu in oxides too weakly against divalent Cu and the metal, by about 0.1 eV for each Cu atom in our test against measurement. So it makes Cu₂O unstable against CuO and Cu, though the real one is stable.", "Without a U, the gap in r²SCAN+rVV10 of a compound with moments on an open d shell can be several times too narrow.", "r²SCAN+rVV10 can choose the wrong magnetic order, or give one to a crystal that really has none."], "caution": "Some of these results are doubtful; see the notes after them.", "values": {"refractive_index_at_long_wavelengths": 1.64, "electronic_permittivity": 2.69, "refractive_index_at_589_nm": 1.66, "refractive_index_at_589_nm_by_polarisation": {"at 45° from c": 1.63, "at 26° from a": 1.65, "along b": 1.71}, "birefringence_at_long_wavelengths": 0.083, "birefringence_at_589_nm": 0.084, "abbe_number": 42, "onset_of_direct_absorption_at_1_per_μm_eV": 4.45, "onset_above_band_gap_eV": 0.0, "onset_of_direct_absorption_at_10_per_μm_eV": 4.46, "direct_absorption_at_589_nm_per_μm": 0, "efficiency_of_an_ideal_solar_cell_0.5_μm_thick_by_direct_absorption_percent": 0.0}, "structure": {"cell": {"a": 13.041, "b": 13.958, "c": 6.688, "beta": 109.03}, "sites": [["Cu", "4a", -0.0056, 0.0034, -0.0086], ["C", "4a", 0.088, 0.2036, 0.1583], ["C", "4a", 0.1021, 0.4183, 0.369], ["C", "4a", 0.1105, 0.1874, 0.4923], ["C", "4a", 0.1441, 0.4896, 0.8923], ["C", "4a", 0.1733, 0.3429, 0.3824], ["C", "4a", 0.254, 0.4776, 0.9278], ["C", "4a", 0.2828, 0.3601, 0.4178], ["C", "4a", 0.3222, 0.0897, 0.0909], ["O", "4a", -0.0016, 0.065, 0.7408], ["O", "4a", 0.2491, 0.2581, 0.9553], ["O", "4a", 0.3718, 0.1828, 0.7934], ["O", "4a", 0.4416, 0.2412, 0.1597], ["N", "4a", 0.0469, 0.1211, 0.1839], ["N", "4a", 0.0596, 0.1113, 0.3938], ["N", "4a", 0.1303, 0.2474, 0.3491], ["N", "4a", 0.3221, 0.4494, 0.44], ["H", "4a", 0.0168, 0.4037, 0.3392], ["H", "4a", 0.0907, 0.2328, 0.0112], ["H", "4a", 0.0925, 0.4276, 0.8808], ["H", "4a", 0.1343, 0.2021, 0.6593], ["H", "4a", 0.2886, 0.4064, 0.9465], ["H", "4a", 0.3391, 0.3016, 0.4277], ["H", "4a", 0.4677, 0.3711, 0.2144], ["S", "4a", 0.3494, 0.2054, 0.9863], ["F", "4a", 0.2323, 0.0498, 0.9611], ["F", "4a", 0.3094, 0.103, 0.2796], ["F", "4a", 0.4051, 0.0292, 0.1158]], "relaxed_in": "r²SCAN+rVV10", "starting_structure": "a measured one from the Crystallography Open Database"}, "ground_state": {"method": "r²SCAN+rVV10", "program": "dft", "energy_above_hull_meV_per_atom": 299, "magnetic_order": "antiferromagnetic"}, "notes_on_the_results": {"notes": ["Every transition is moved up by 2.52 eV, which makes the least direct gap 4.45 eV, as in HSE06. That is also its band gap.", "The transition across r²SCAN+rVV10's least direct gap, at the zone-boundary point k = (0.5, 0.5, −0.5), is weak: its Kane energy 2|p|²/m is 0.15 eV, as a mean over polarisations. No transition at that point up to 3.0 eV higher has a mean Kane energy of 1 eV. But absorption is strong just above that gap, so the transition across the least direct gap doesn't describe the edge.", "The polarisations' onsets lie close together: their spread, from where one reaches 1 per μm to where all do, is 0.03 eV.", "Up to 11 eV, the mean ε₂, smoothed by 0.1 eV, has 6 peaks, of which the lowest in energy and the most prominent are 0.91 at 4.5 eV, 3.0 at 7.5 eV, 3.2 at 8.0 eV and 2.1 at 9.1 eV.", "The shift exceeds the gap that it corrects, so the strength of the absorption near the edge is uncertain. Where that absorption is strong, the index is uncertain too, even at long wavelengths. In a magnet one shift for all transitions is crude, and those within an ion's own shell, which colour many such crystals, are missing."]}, "run_times": {"this_property": ["HSE06 single point with band energies (56 atoms, 12 k-points, bands at 4 k-points, spin-polarised): 2.4 min on 16 vCPUs (AMD EPYC).", "r²SCAN+rVV10 single point with independent-particle optics (56 atoms, 75 k-points, 267 bands, k·p interpolation between the k-points, spin-polarised): 6.8 min on 16 vCPUs (AMD EPYC).", "r²SCAN+rVV10 single point with independent-particle optics (56 atoms, 75 k-points, 1 k-point for the optics, 73 empty bands, spin-polarised): 5.5 min on 16 vCPUs (AMD EPYC).", "Together these used 3.9 vCPU-hours."]}}